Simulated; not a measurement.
{"formula": "Zr4ReZn3", "space_group": "P4/mmm", "property": "electric field gradients and quadrupole couplings", "method": {"name": "r²SCAN", "program": "dft", "known_error": "In our tests on 74 crystals, 83 quadrupole couplings of various elements lay typically 10% from the measured ones, and within 25% four times in five, though small ones can be far off."}, "notes": ["The gradients are for atoms at rest. Vzz is the tensor's principal value of largest size. A coupling is the size of eQVzz/h, for the isotope's tabulated quadrupole moment Q (Stone, IAEA, INDC(NDS)-0833, 2021). A site's number counts its element's sites in the structure's order. The gradients are calculated with harder PAW data than usual, which can change the gradients at elements other than Re by about a tenth.", "Spin–orbit coupling is left out, which can move the gradients at and beside Re. In our tests it moved some heavy elements' by next to nothing, and Bi's in Bi₂Se₃ by over half."], "caution": "Some of these results are doubtful; see the notes after them.", "values": {"sites": {"Zr1": {"Vzz_1e21_V_per_m2": 0.68, "asymmetry": 0.0, "isotope": "91Zr", "quadrupole_coupling_size_MHz": 2.9, "highest_NQR_line_MHz": 0.87}, "Zr2": {"Vzz_1e21_V_per_m2": 0.39, "asymmetry": 0.0, "isotope": "91Zr", "quadrupole_coupling_size_MHz": 1.66, "highest_NQR_line_MHz": 0.497}, "Re": {"Vzz_1e21_V_per_m2": 9.42, "asymmetry": 0.0, "Vzz_axis": "along c", "isotope": "187Re", "quadrupole_coupling_size_MHz": 442, "highest_NQR_line_MHz": 133}, "Zn1": {"Vzz_1e21_V_per_m2": 0.41, "asymmetry": 0.0, "isotope": "67Zn", "quadrupole_coupling_size_MHz": 1.21, "highest_NQR_line_MHz": 0.362}, "Zn2": {"Vzz_1e21_V_per_m2": 0.9, "asymmetry": 0.0, "isotope": "67Zn", "quadrupole_coupling_size_MHz": 2.67, "highest_NQR_line_MHz": 0.8}}}, "structure": {"cell": {"a": 3.339, "c": 13.154}, "sites": [["Zr", "2g", 0, 0, 0.1193], ["Zr", "2g", 0, 0, 0.3736], ["Re", "1c", 0.5, 0.5, 0], ["Zn", "1d", 0.5, 0.5, 0.5], ["Zn", "2h", 0.5, 0.5, 0.2489]], "relaxed_in": "r²SCAN", "starting_structure": "a calculated one from the Alexandria database"}, "ground_state": {"method": "r²SCAN", "program": "dft", "energy_above_hull_meV_per_atom": 0, "magnetic_order": "none"}, "notes_on_the_results": {"notes": ["By Löwdin's projections, Re's d orbitals hold 6.18 electrons, and dxy + dx²−y² − (dxz + dyz)/2 − dz² is −0.03, with z along the axis of Vzz. These counts move charge from anions to cations, so they compare only between sites with like neighbours, and to about 0.03 electron. A positive imbalance makes Vzz more positive, but uneven p orbitals, which aren't counted, often outweigh it.", "At Zr1, Zr2, Zn1 and Zn2, a coarser mesh of k-points may change the gradient by up to a quarter, or by 0.04 × 10²¹ V/m² where it is small."]}, "run_times": {"this_property": ["r²SCAN single point with electric field gradients (8 atoms, 2,704 k-points, 800 eV cutoff): 71 s on 16 vCPUs (Intel Xeon).", "r²SCAN single point with electric field gradients (8 atoms, 1,350 k-points, 800 eV cutoff): 2.2 min on 4 vCPUs (Intel Xeon).", "r²SCAN single point (8 atoms, 676 k-points): 38 s on 4 vCPUs (Intel Xeon).", "Together these used 30 vCPU-minutes."]}}